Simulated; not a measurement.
{"formula": "TiV5(PO4)6", "space_group": "P1", "property": "relaxed structure and formation energy", "method": {"name": "r²SCAN+U (U = 1.4 eV on Ti and 1 eV on V)", "program": "dft", "known_error": "On oxides and halides with a U in our tests, it missed measured formation enthalpies by 0.03 eV per atom and volumes by 1% on average. Its competing phases and elements may have used any of our builds. Put on one zero, their energies agreed within 0.13 meV per atom in nine of ten, but about one magnetic run in fifty ended in another state."}, "notes": ["A learned potential took the relaxation's first steps, and DFT finished it. No distortion of lower symmetry was looked for, except any that an order of spins or orbitals brings, so the crystal may be unstable against one.", "The hull is built from a list of measured and predicted phases of these elements, in the same method. Most of those were relaxed by a learned potential and then loosely by DFT, which in a few left the potential's cell as it was.", "The energies of the metals with a U, and of O₂, F₂ and Cl₂, each have a shift that is fitted to measured formation enthalpies.", "A label such as V1 counts that element's sites, in the structure's order.", "The formation energy is relative to Ti's fitted energy, V's fitted energy, black P (measured enthalpies usually start from red P or else from white P, which lies higher) and O₂'s fitted energy.", "Its gap is called direct or indirect in the zone of the magnetic cell, which is twice as large as the crystal's primitive cell and folds its bands.", "In our tests on oxides, the gap in r²SCAN with a U missed measured ones by 0.5 eV on average, and was about as often too wide as too narrow.", "r²SCAN+U can choose the wrong magnetic order, or give one to a crystal that really has none.", "With a U, an order of the d orbitals can distort a crystal far more than it really does."], "caution": "Some of these results are doubtful; see the notes after them.", "structure": {"cell": {"a": 8.39, "b": 8.443, "c": 8.474, "alpha": 60.68, "beta": 61.01, "gamma": 61.14}, "sites": [["Ti", "1a", 0, 0, 0], ["V", "1a", 0.1453, 0.1417, 0.1455], ["V", "1a", 0.2886, 0.2832, 0.2855], ["V", "1a", 0.5004, 0.5026, 0.504], ["V", "1a", 0.6455, 0.6431, 0.6444], ["V", "1a", 0.7887, 0.7827, 0.7872], ["P", "1a", 0.0998, 0.6845, 0.3944], ["P", "1a", 0.1892, 0.6001, 0.8952], ["P", "1a", 0.3958, 0.099, 0.6871], ["P", "1a", 0.6, 0.8901, 0.1881], ["P", "1a", 0.6878, 0.3923, 0.1012], ["P", "1a", 0.8929, 0.1866, 0.6006], ["O", "1a", 0.0361, 0.6427, 0.8216], ["O", "1a", 0.0519, 0.2028, 0.404], ["O", "1a", 0.0799, 0.8872, 0.2366], ["O", "1a", 0.1388, 0.7587, 0.9674], ["O", "1a", 0.1416, 0.5315, 0.325], ["O", "1a", 0.2047, 0.4011, 0.0522], ["O", "1a", 0.2362, 0.0772, 0.888], ["O", "1a", 0.2537, 0.6487, 0.4641], ["O", "1a", 0.3269, 0.1393, 0.5326], ["O", "1a", 0.3893, 0.5931, 0.7387], ["O", "1a", 0.4018, 0.0464, 0.207], ["O", "1a", 0.4597, 0.2558, 0.6534], ["O", "1a", 0.5345, 0.321, 0.1381], ["O", "1a", 0.5555, 0.8987, 0.7027], ["O", "1a", 0.5931, 0.7312, 0.3876], ["O", "1a", 0.6436, 0.8199, 0.0354], ["O", "1a", 0.6516, 0.4537, 0.2577], ["O", "1a", 0.703, 0.553, 0.9003], ["O", "1a", 0.7357, 0.3853, 0.5928], ["O", "1a", 0.7603, 0.9624, 0.1406], ["O", "1a", 0.8224, 0.0318, 0.6431], ["O", "1a", 0.89, 0.2338, 0.0773], ["O", "1a", 0.8967, 0.6995, 0.553], ["O", "1a", 0.9654, 0.1361, 0.7605]], "relaxed_in": "r²SCAN+U (U = 1.4 eV on Ti and 1 eV on V)", "before_relaxation": {"source": "a calculated one from the Materials Project", "space_group": "R3", "cell": {"a": 8.636, "c": 21.039}, "sites": [["Ti", "3a", 0, 0, 0], ["V", "3a", 0, 0, 0.1449], ["V", "3a", 0, 0, 0.2896], ["V", "3a", 0, 0, 0.5018], ["V", "3a", 0, 0, 0.6457], ["V", "3a", 0, 0, 0.7882], ["P", "9b", 0.0004, 0.2942, 0.8947], ["P", "9b", 0.0403, 0.6668, 0.0619], ["O", "9b", 0.0007, 0.8039, 0.4558], ["O", "9b", 0.0048, 0.191, 0.9547], ["O", "9b", 0.0176, 0.8357, 0.0666], ["O", "9b", 0.02, 0.1852, 0.5692], ["O", "9b", 0.1383, 0.4697, 0.5014], ["O", "9b", 0.1395, 0.6689, 0.0015], ["O", "9b", 0.1666, 0.6821, 0.389], ["O", "9b", 0.1685, 0.4835, 0.8902]]}}, "values": {"formation_energy_eV_per_atom": -2.593, "energy_above_hull_meV_per_atom": 32, "band_gap_eV": 0.06, "gap_is_direct": false, "least_direct_gap_eV": 0.07, "density_g_per_cm3": 3.34, "volume_Å3_per_atom": 12.04, "magnetic_order": "antiferromagnetic", "kind_of_order_is_decided_in_this_method": false, "net_moment_μB_per_formula_unit": 0.0, "dimensions_of_bonding": 3, "is_polar": true, "nearest_neighbours_Å": {"P–O": 1.5, "Ti–O": 1.87, "V–O": 1.91}, "neighbours": {"Ti": "6 O at 1.87 to 2.05 Å [TiO₆ octahedron, angles 78 to 98°]", "V1": "6 O at 2.13 to 2.19 Å", "V2, V3 and V5": "6 O at 1.91 to 2.10 Å [VO₆ octahedron, angles 77 to 99°]", "V4": "6 O at 2.07 to 2.14 Å", "P1, P2, P3, P4, P5 and P6": "4 O at 1.50 to 1.57 Å", "O1, O5, O8, O9, O12, O13, O16, O17 and O21": "1 P at 1.50 to 1.51 Å and 1 V at 1.91 to 1.98 Å (P–O–V 151 to 154°)", "O2, O6, O10, O11, O14, O15, O18, O19 and O23": "1 P at 1.54 to 1.57 Å and 2 V at 2.01 to 2.18 Å", "O3, O7 and O22": "1 P at 1.56 to 1.57 Å, 1 Ti at 2.02 to 2.05 Å and 1 V at 2.15 to 2.19 Å", "O4, O20 and O24": "1 P at 1.53 to 1.54 Å and 1 Ti at 1.87 to 1.88 Å (P–O–Ti 154 to 156°)"}, "shortest_distances_of_other_pairs_Å": {"V–V": 2.9, "Ti–V": 2.96}, "lowest_mixture_of_other_formulas": [{"formula": "VPO4", "space_group": "Cmcm", "share_of_atoms": 0.833, "formation_energy_eV_per_atom": -2.574, "structure_is_from": "the Materials Project"}, {"formula": "TiPO4", "space_group": "Cmcm", "share_of_atoms": 0.167, "formation_energy_eV_per_atom": -2.883, "structure_is_from": "the Materials Project"}], "energy_above_that_mixture_meV_per_atom": 32}, "notes_on_the_results": {"notes": ["The crystal's structure is within 0.1 Å of space group R3.", "The crystal's relaxation began in space group R3 with 36 atoms in the primitive cell, and didn't keep that symmetry.", "Through its 6 O, Ti shares a face with 1 V, and corners with 6 P. Through its 6 O, V1 shares faces with 1 Ti and 1 V, and corners with 6 P. Through their 6 O, V2, V3 and V5 each share a face with 1 V, and corners with 6 P. Through its 6 O, V4 shares faces with 2 V, and corners with 6 P. Through its 4 O, each P shares corners with 1 Ti and 5 V.", "No other structure of this formula was found to lie lower.", "The magnetic order is undecided, since the lowest states are too close to rank with confidence.", "Occupations of the d shells' natural orbitals, out of 1 for each spin, with U = 1.4 eV on Ti and 1 eV on V: Ti, 0.27 × 2, 0.18, 0.17, 0.15 in both spins; V1, majority 0.99, 0.96, 0.81, 0.14, 0.13 and minority 0.12, 0.11, 0.04, 0.03 × 2; V2, majority 0.98, 0.95, 0.23, 0.21, 0.14 and minority 0.20, 0.19, 0.10, 0.08, 0.07; V3, majority 0.98 × 2, 0.23, 0.20, 0.14 and minority 0.20, 0.18, 0.10, 0.07 × 2. Other sites are left out.", "The electrons with a U may settle in several states, and this is the lowest that a search found in this cell. The orbitals with a U have less symmetry than the starting structure, and the atoms were free to follow."]}, "run_times": {"relaxation_and_ground_state": ["The learned potential PET-OMat, first guess at the structure, which DFT may not use (36 atoms): 14 s on 4 vCPUs (AMD EPYC).", "r²SCAN+U single point, 3 runs (36 atoms, 3×3×3 k-mesh, spin-polarised): 46 s to 9.3 min each on 16 vCPUs (AMD EPYC), summing to 19 min.", "r²SCAN+U search for the lowest filling of the orbitals, 2 runs (36 atoms, spin-polarised, light settings): 24 min (9 k-points) and 28 min (8 k-points) on 4 vCPUs (AMD EPYC).", "r²SCAN+U search for the lowest filling of the orbitals (72 atoms, 4 k-points, spin-polarised, light settings): 92 s on 16 vCPUs (AMD EPYC).", "r²SCAN+U single point, 53 runs: from 37 s (72 atoms, 8 k-points, spin-polarised, light settings) to 11 min (72 atoms, 108 k-points, spin-polarised) on 16 vCPUs (AMD EPYC), summing to 2.1 h.", "r²SCAN+U relaxation, 14 runs (spin-polarised): from 5.0 min (36 atoms, 6×6×6 k-mesh, 2 steps) to 29 min (72 atoms, 60 k-points, 12 steps) on 16 vCPUs (AMD EPYC), summing to 2.4 h.", "r²SCAN+U single point with band energies, 2 runs (72 atoms, 108 k-points, spin-polarised): 8.5 min (bands at 113 k-points) and 9.6 min (bands at 154 k-points) on 16 vCPUs (AMD EPYC).", "Together these used 86 vCPU-hours."]}}